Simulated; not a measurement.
{"formula": "MnRuIr4", "space_group": "Pmmm", "property": "Mössbauer parameters", "of": {"nucleus": "193Ir"}, "method": {"name": "r²SCAN", "program": "dft", "known_error": "These runs use the DFT code's usual PAW data, as the ground state did."}, "notes": ["The hyperfine field rests on the calculated magnetic order, leaves out its orbital and dipolar parts, which can be as large, and isn't given as a value. It has hardly been tested at this nucleus, and may be several times off.", "Spin–orbit coupling is left out, which can move the gradients at and beside Ir. In our tests it moved some heavy elements' by next to nothing, and Bi's in Bi₂Se₃ by over half.", "The gradients are those of the magnetic state, whose order, uneven filling of the orbitals or slight distortion can give a site a gradient or an asymmetry that the structure's symmetry forbids.", "The remaining notes are on the crystal's structure and ground state.", "r²SCAN can give a metal moments that are too large, or that the real one lacks, and can choose the wrong order."], "caution": "Some of these results are doubtful; see the notes after them.", "structure": {"cell": {"a": 2.707, "b": 3.799, "c": 8.108}, "sites": [["Mn", "1a", 0, 0, 0], ["Ru", "1h", 0.5, 0.5, 0.5], ["Ir", "2q", 0, 0, 0.3346], ["Ir", "2t", 0.5, 0.5, 0.1638]], "relaxed_in": "r²SCAN", "starting_structure": "a calculated one from the Alexandria database"}, "values": {"sites": {"Ir1": {"isomer_shift_mm_per_s": 0.51, "quadrupole_splitting_mm_per_s": 0.09, "contact_hyperfine_field_T": null}, "Ir2": {"isomer_shift_mm_per_s": 0.48, "quadrupole_splitting_mm_per_s": -0.59, "Vzz_1e21_V_per_m2": -3.67, "asymmetry": 0.47, "Vzz_axis": "along a (towards a neighbouring Ir)", "contact_hyperfine_field_T": null}}, "mean_isomer_shift_mm_per_s": 0.49}, "ground_state": {"method": "r²SCAN", "program": "dft", "energy_above_hull_meV_per_atom": 52, "magnetic_order": "antiferromagnetic"}, "notes_on_the_results": {"notes": ["The parameters are for atoms at rest. Velocities are for the γ ray of 73 keV. The splitting has the sign of eQVzz, for the ground level's tabulated quadrupole moment Q of +751 mb (Stone, IAEA, INDC(NDS)-0833, 2021). A site's number counts its element's sites in the structure's order.", "At Ir1, a coarser mesh of k-points changes the quadrupole splitting by 0.05 mm/s.", "So its gradient, in 10²¹ V/m², isn't given as a value: Vzz = +0.56 along a (towards a neighbouring Ir) and η = 0.23.", "At Ir1 the calculation gives a contact hyperfine field of size 5.7 T.", "At Ir2 the calculation gives a contact hyperfine field of zero.", "By Löwdin's projections in the DFT code, Ir1's d orbitals hold 7.84 electrons, and dxy + dx²−y² − (dxz + dyz)/2 − dz² is +0.04, with z along the axis of Vzz; Ir2's d orbitals hold 7.94 electrons, and dxy + dx²−y² − (dxz + dyz)/2 − dz² is +0.02, with z along the axis of Vzz. These counts move charge from anions to cations, so they compare only between sites with like neighbours, and to about 0.03 electron. A positive imbalance makes Vzz more positive, but uneven p orbitals, which aren't counted, often outweigh it.", "The isomer shift is against Ir metal, from the density at the nucleus by a straight line that is fitted to the measured shifts of 7 sites. So few sites make the known error itself unsure, and five of them are complex ions, which we calculated in salts of our own choice."]}, "run_times": {"this_property": ["r²SCAN single point with electric field gradients (12 atoms, 1,056 k-points, spin-polarised): 93 s on 16 vCPUs (Intel Xeon).", "r²SCAN single point with electric field gradients on a coarser k-mesh as a check (12 atoms, 486 k-points, spin-polarised): 7.0 min on 4 vCPUs (Intel Xeon).", "r²SCAN single point (12 atoms, 560 k-points, spin-polarised): 49 s on 16 vCPUs (Intel Xeon).", "Together these used 66 vCPU-minutes."]}}